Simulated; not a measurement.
{"formula": "KPaN2", "space_group": "R-3m", "property": "refractive index and optical absorption", "method": {"name": "r²SCAN with spin–orbit coupling, by independent particles, with the shift that would give HSE06's gap without the coupling, and without excitons, local fields or phonons", "program": "dft", "known_error": "In our tests it missed 15 measured gaps of compounds of Tl, Pb or Bi by 0.4 eV on average, mostly too low, and eight refractive indices were 4% too high."}, "notes": ["Each transition is smeared by 0.1 eV, which limits how well an onset is placed.", "r²SCAN misplaces the f levels of Pa, so the transitions from or to them are unreliable.", "The remaining notes are on the crystal's structure and ground state.", "Few compounds of Pa have been made, so a missing competing phase is likelier than usual.", "The gap in r²SCAN is typically 20 to 30% too narrow, by our tests.", "With spin–orbit coupling a gap in r²SCAN is usually too narrow, so it needn't be nearer the real one than the gap without."], "values": {"refractive_index_at_long_wavelengths": 2.35, "electronic_permittivity": 5.53, "refractive_index_at_589_nm": 2.47, "refractive_index_at_589_nm_by_polarisation": {"across c": 2.61, "along c": 2.17}, "birefringence_at_long_wavelengths": 0.369, "birefringence_at_589_nm": 0.442, "abbe_number": 14, "onset_of_direct_absorption_at_1_per_μm_eV": 3.33, "onset_above_band_gap_eV": 0.32, "onset_of_direct_absorption_at_10_per_μm_eV": 3.64, "direct_absorption_at_589_nm_per_μm": 0, "efficiency_of_an_ideal_solar_cell_0.5_μm_thick_by_direct_absorption_percent": 2.0}, "structure": {"cell": {"a": 3.598, "c": 19.159}, "sites": [["K", "3a", 0, 0, 0], ["Pa", "3b", 0, 0, 0.5], ["N", "6c", 0, 0, 0.2204]], "relaxed_in": "r²SCAN", "starting_structure": "a calculated one from the Alexandria database"}, "ground_state": {"method": "r²SCAN", "program": "dft", "energy_above_hull_meV_per_atom": 0, "magnetic_order": "none"}, "notes_on_the_results": {"notes": ["Every transition is moved up by 0.84 eV, which without the coupling would make the least direct gap 3.65 eV, as in HSE06. The coupling narrows r²SCAN's least direct gap by 0.46 eV, to 2.35 eV, which the shift makes 3.19 eV. It narrows r²SCAN's band gap by 0.33 eV, and the same change turns the 3.34 eV in HSE06 into 3.01 eV.", "Some polarisation reaches 1 per μm at 3.31 eV, and at 3.42 eV all of them do, a spread of 0.11 eV. By axis, it is first reached at 3.31 eV across c and 3.42 eV along c.", "Up to 10 eV, the mean ε₂, smoothed by 0.1 eV, has a peak of 7.3 at 4.8 eV.", "Sunlight (AM1.5G) offers 1.8 mA/cm² above the band gap of 3.01 eV, of which a film 500 nm thick on a mirror, with no reflection at its front, absorbs 0.8 by direct transitions. With only the radiative loss of a perfect absorber with that gap, a film's efficiency would be 2.0%.", "Without the coupling, by the same functional and shift, absorption would reach 1 per μm at 3.67 eV, which is 0.33 eV above its band gap of 3.34 eV; the index at 589 nm would be 2.48; the Abbe number would be 14.4; a film's efficiency would be 0.6%."]}, "run_times": {"this_property": ["r²SCAN single point (4 atoms, 196 k-points): 3 s on 4 vCPUs (Intel Xeon).", "HSE06 single point with band energies (4 atoms, 196 k-points, bands at 7 k-points): 27 s on 16 vCPUs (AMD EPYC).", "r²SCAN+SOC single point with band energies (4 atoms, 196 k-points, with a search for the band edges over many further k-points): 7 s on 4 vCPUs (Intel Xeon).", "r²SCAN+SOC single point with independent-particle optics (4 atoms, 256 k-points, 55,296-point k-mesh for the optics, 54 empty bands): 14 min on 32 vCPUs (Intel Xeon).", "r²SCAN single point with independent-particle optics (4 atoms, 256 k-points, 55,296-point k-mesh for the optics, 43 bands): 27 s on 16 vCPUs (AMD EPYC).", "r²SCAN single point with independent-particle optics (4 atoms, 256 k-points, 43 bands, k·p interpolation between the k-points): 20 s on 4 vCPUs (Intel Xeon).", "Together these used 8.0 vCPU-hours."]}}